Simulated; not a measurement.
{"formula": "CrCl3", "space_group": "C2/m", "property": "the band gap in the modified Becke–Johnson potential, a semilocal stand-in for a hybrid", "method": {"name": "the mBJ potential, starting from the crystal as relaxed in r²SCAN+U+rVV10 (U = 1 eV on Cr)", "program": "VASP 6.6.1", "run_in": "mBJ", "in_general": "Tran and Blaha's potential (2009) is made for gaps. It is self-consistent on the ground state's structure and magnetic order, without spin–orbit coupling. In our tests against measured gaps, it erred by 0.2 eV without bias for 29 common s–p semiconductors, where r²SCAN was 0.55 too low. mBJ averaged 0.7 too low for wide-gap insulators, 0.4 for empty d shells and 1.3 for copper(I). Open d shells can be far off. VASP gives the potential and its levels, and our own scripts find the band edges.", "caveats": ["The authors of mBJ fitted its two parameters to the measured band gaps of 23 solids, and this crystal may have been among them.", "An early structure has it in P3₂12. This is the accepted one at room temperature, in C2/m."]}, "values": {"band_gap_in_mBJ_in_eV": 3.38, "excess_of_the_least_direct_gap_over_the_band_gap_in_mBJ_in_eV": 0.39}, "structure": {"cell": {"a": 5.976, "b": 10.345, "c": 6.086, "beta": 108.55}, "sites": [["Cr", "4g", 0, 0.1666, 0], ["Cl", "4i", 0.2211, 0, 0.2331], ["Cl", "8j", 0.251, 0.3236, 0.2307]], "relaxed_in": "r²SCAN+U+rVV10 (U = 1 eV on Cr)", "starting_structure": "a calculated one from the Materials Project"}, "notes_on_the_results": {"notes": ["Band gap in mBJ, by VASP, on the structure and in the magnetic order that r²SCAN+U+rVV10 gave: 3.38 eV, from the top of the valence bands at the zone-boundary point k = (0, 1, 0) in the majority spin to the bottom of the conduction bands at the zone-boundary point k = (0, 1, 0) in the other. The least direct gap within one spin is 3.76 eV, at the zone-boundary point k = (0, 1, 0). Here k is in the reciprocal axes of the conventional cell.", "The potential's strength c, which follows from the cell's mean of |∇ρ|/ρ, is 1.36. Becke and Johnson's own potential has c = 1.", "Band gap in r²SCAN+U+rVV10 itself, by our DFT code in the ground state: 2.58 eV, indirect, from the zone-boundary point k = (0, 1, 0) to a point near k = (0.14, 1, 0.36).", "Moments within atomic spheres in mBJ: Cr 2.59 μB (r²SCAN+U+rVV10 has 2.74)."]}, "run_times": {"this_calculation": ["VASP, mBJ ground state and band-edge search, including its r²SCAN start (8 atoms, 60 k-points, spin-polarised): 11 min on 16 vCPUs (AMD EPYC)."]}}